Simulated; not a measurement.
{"title": "A matched pair for the selective deposition of Ru: Ru(EtCp)(dmpd), with pyridine as the inhibitor, on TiN(100) and on SiO₂", "precursor": "Ru(EtCp)(dmpd) [(2,4-dimethylpentadienyl)(ethylcyclopentadienyl)ruthenium]", "inhibitor": "pyridine", "co-reactant": "H₂ [hydrogen]", "series": ["Selective deposition: each precursor, after pyridine, on two surfaces. The first is bare TiN(100), and the second is amorphous SiO₂ with 4.1 OH per nm²", "Selective deposition: Ru(EtCp)(dmpd) [(2,4-dimethylpentadienyl)(ethylcyclopentadienyl)ruthenium], after each inhibitor, on two surfaces. The first is bare TiN(100), and the second is amorphous SiO₂ with 4.1 OH per nm²"], "method": "Plane-wave PAW DFT, on periodic slabs. Learned potentials quenched any glass and proposed the poses and paths, and r²SCAN+rVV10 refined the lowest, so it gives the structures, bond lengths and charges. The other functionals' energies are single points on those structures, with hybrids only where the slab has a gap. A lower pose or path may exist, and only a few sorts of first reaction were searched. On a layer those were up to three sorts at what is left of the surface, and one attack on the inhibitor.", "known_errors": "Such calculations failed our test of whether they predict a measured selectivity. A kinetic rule, which we fixed beforehand, turned their energies into a call of growth on one surface, on the other, or with no selectivity. It was right for 22 of 50 published cases (44%), where always saying “no selectivity” is right for 25. Of the 25 selective cases it got 6 and had 3 backwards, and it called 9 of the other 25 selective. Where all the functionals agreed it was right for 19 of 38. On 24 further cases it got 11, as does that same guess. This tests the slabs, the energies and that rule together, and says nothing of any one energy's accuracy. The simpler comparisons of rates that are given here weren't tested themselves, and neither they nor the methods' agreement should be read as a forecast of whether or where a film grows. Each surface is one small, ideal patch, which is taken to stay as it is. A rate is that of the most reactive site that was found, however scarce, so a face with few such sites can seem as reactive as one with many. Steps, grain boundaries, dirt, later reactions, the precursor's decomposition in the gas and the growth of nuclei are left out, so a ratio of first steps' rates isn't a film's selectivity. This method's transition states missed our check against measurements: r²SCAN+rVV10 put 18 of 19, mostly of small molecules on silicon and metals, lower against the gas than experiments do, and was off by 0.38 eV on average (76% of their mean size, or 3.7 decades in a rate at 250 °C), and rev-vdW-DF2 by 0.30 eV (59%). A second check judged r²SCAN+rVV10's mean errors by pass marks that we fixed beforehand. Its measurements are mostly of small molecules, and its desorptions mostly of weakly bound ones, near 200 K. The 55 free-energy barriers to desorption from metals were 22% off, mostly too high, which passes, but is no better than guessing one value for all (rev-vdW-DF2 was 30% off, mostly too low, and misses). Without Au and Ag r²SCAN+rVV10's error is 32%, which would miss. The 31 on bare oxides and graphite were 18% off, which passes (rev-vdW-DF2 was 29% off, and misses). The 20 prefactors of desorption were 1.5 decades off, mostly too high, which only just passes, but is no better than guessing one value for all. The 16 free-energy barriers to a first reaction on metals were 26% off, mostly too low, which misses (rev-vdW-DF2 was 26% off, mostly too low, and misses). The 14 free-energy barriers to a layer's decomposition on metals were 51% off, mostly too high, which misses, and is no better than guessing one value for all (rev-vdW-DF2 was 50% off, and misses). The worst was four times too high, in a perfect layer that left its fragments no free site, and 3 more layers gave no value. The 10 chances that a precursor reacts at a collision were 4.2 decades off, too high in 8, which misses, and is no better than guessing one value for all (rev-vdW-DF2 was 4.0 decades off, too high in 8, and misses). About half of those references are our estimates from the dose that saturates a face, whereas the calculation is for its best site. The 12 chances that H₂ or CH₄ reacts at a collision with a metal were 1.6 decades off, too high in 12, which passes (rev-vdW-DF2 was 1.0 decades off, too high in 10, and passes). The 43 full layers' densities were 27% off, which misses. On metals the outcome was right for 42 of 43 molecules that react on heating, and 18 of 27 that leave whole, which misses. Another 5 of its slowest cases hadn't ended. No rate was checked for a precursor of Mo, Ru or Hf, on a native oxide, or for any precursor on a layer. The SiO₂ slab isn't in its lowest form. The values here count from the slab as it was prepared, unless they say otherwise.", "definitions": "Energies are electronic ones, in eV, with no zero-point term. A binding energy, a top and a reaction energy count from the surface and the molecule apart, and are negative where they lie lower. A reaction's top is its highest saddle, or what stands in for one, and its products may lie higher still. Its barrier is that top above the whole molecule's bound state, as it's given. No barrier was searched between that state and the gas or a path's start, so the desorption barrier is taken as the binding's size. A reaction's values are those of the site where its path was followed, and its product may lie lower at another. A table of the fastest reaction's rates takes each method's own fastest at each temperature. But on a layer each reaction's way in from the gas was followed too, and gives the top where it's the harder step. A layer's loss counts from the intact layer, with any co-reactant apart. It's that of one of the better-held molecules, so a weaker one may go sooner, and the last ones later. A method that has no value for it is given r²SCAN+rVV10's in the fates. Those and the uptakes are a freshly dosed layer's, before any co-reactant. A star marks what is bound to the surface, and ·H a molecule or ligand that has taken up a hydrogen.", "rates": {"about": "Rates are by transition-state theory, from each named method's energies on r²SCAN+rVV10's structures, with a value for each temperature. The spread is the range of the methods' logarithms. rev-vdW-DF2 and optB88-vdW are close kin, so their agreement shows little. Gases are ideal, with their translation, rigid rotation, symmetry number and spin. Calculated vibrations are r²SCAN+rVV10's harmonic ones, of the whole molecule and of the surface's light atoms that it engages. A small imaginary one counts as real, and any under 50 cm⁻¹ is raised to that. Estimated vibrations come from a rule of ours, which turns a gas's rigid motions into soft vibrations and is fitted to calculated ones, so their prefactors are only typical ones. On 919 calculated states, most of them outside that fit, it misses the free energy's thermal part by 12% on average (about 13-fold in a rate at 280 °C), and by far more with bulky ligands, so it's shifted to match a like calculated state where there is one. For a bulky precursor that is bonded or reacting on an insulator's layer, that shift instead comes from fits of ours to how tightly its structure is held, made on about 4,000 calculated states. With each face left out in turn, they miss those states' thermal part by 5% on average (about threefold in a rate at 250 °C). They're less sure in the most crowded states, and at a top that is no saddle. On a conductor's layer the same fits are used, and are less sure, since they were made on insulators. They're corrected there by half of their mean miss on the clean face, for that precursor or else for others. Every site is taken to cover 0.2 nm², to match the calculated one, to ignore its neighbours and to trap each molecule that strikes it while it's empty. Desorption follows from that by detailed balance. “At once” marks a constant over kT/h, about 10¹³ s⁻¹, where this theory fails and no spread is given. A reaction's rate is how fast an unreacted site is converted for good, if that were its only reaction. A product can fall back until its by-product leaves, or until a further step uses it up, which is assumed to take a second. Only the time that a site spends unreacted is counted, so a rate can exceed that step's. A layer's group that leaves as a molecule counts as lost only once it's in the gas. An H atom that splits off an arriving molecule on a metal is assumed not to return. The rate includes the wait for a molecule, so it can't exceed the collisions, and methods that all reach that limit may still differ on the barrier. Tunnelling, other conformers and a weakly bound molecule's free gliding are left out, so the spread isn't the whole error. These are single steps on an ideal face, and not rates of growth.", "celsius": [150, 250, 350], "pressures_Pa": {"precursor": 10, "inhibitor": 100, "co-reactant": 100}}, "surfaces": {"TiN(100)": {"is": "bare TiN(100)", "work_function_eV": {"r²SCAN+rVV10": 2.79}}, "SiO₂": {"is": "amorphous SiO₂ with 4.1 OH per nm²", "note": "This is one patch of 1.5 nm² of one glass, whose sites differ from each other and from other patches'. It has strained small rings, and hollows about 5 Å deep.", "slab's_band_edges_from_the_vacuum_eV": {"r²SCAN+rVV10": {"highest_filled": -8.15, "lowest_empty": -1.93}, "HSE06-D3(BJ)": {"highest_filled": -9.09, "lowest_empty": -1.75}}}}, "precursor_on_the_clean_surfaces": {"TiN(100)": {"cell": "1.16 nm², 104 atoms before the gas, 3×3 k-points and 510 eV", "whole_molecule": {"shortest_distances_Å": {"its H to the face's Ti": 2.2}, "bader_charge_of_the_bound_molecule_e": -0.08, "binding_energy_eV": {"r²SCAN+rVV10": -1.18, "rev-vdW-DF2": -0.95, "optB88-vdW": -1.2, "spread": "0.25 eV (21%)"}, "vibrations": "calculated", "desorption": {"log10_prefactor_per_second_at_250_C": 17.9, "log10_rate_constant_per_second": {"r²SCAN+rVV10": [4.9, 7.4, 9.0], "rev-vdW-DF2": [7.6, 9.6, 10.9], "optB88-vdW": [4.7, 7.3, 8.9], "spread": [2.9, 2.3, 2.0]}}}, "fastest_reaction_by_r²SCAN+rVV10_at_250_C": {"equation": "Ru(EtCp)(dmpd) → Ru(EtCp)* + dmpd*", "doubts": ["Some of these results are doubtful; see the notes after them."], "sort": "scission of its Ru–dmpd bond", "lengths_at_its_top_Å": {"Ru–C, parting": 4.51}, "bader_charge_of_the_gas's_atoms_at_its_end_e": -1.0, "reaction_energy_eV": {"r²SCAN+rVV10": -1.68, "rev-vdW-DF2": -1.23, "optB88-vdW": -1.62, "spread": "0.45 eV (27%)"}, "vibrations": "calculated", "log10_prefactor_per_second_at_250_C": 12.5, "notes_on_the_results": {"doubts": ["One of its bonds parts where no saddle was located, so its saddle is that of another stage.", "On its path the molecule comes near its periodic image, so the values include that contact.", "Its reaction energy is that of a lower form of the product, to which no way was calculated."]}}, "other_reactions": [{"equation": "Ru(EtCp)(dmpd) → C₁₄H₁₉Ru* + H*, by C–H scission, with the H going to the face's N", "r²SCAN+rVV10": {"reaction_energy_eV": -0.44}, "notes_on_the_results": {"doubts": ["At 250 °C its product mostly falls back."]}}, {"equation": "Ru(EtCp)(dmpd) → Ru(dmpd)* + EtCp*", "doubts": ["Some of these results are doubtful; see the notes after them."], "r²SCAN+rVV10": {"reaction_energy_eV": -2.13}, "notes_on_the_results": {"doubts": ["Another proposed path, which might be lower, came to nothing in DFT.", "On its path the molecule comes near its periodic image, so the values include that contact.", "Its reaction energy is that of a lower form of the product, to which no way was calculated."]}}, {"equation": "Ru(EtCp)(dmpd) → C₁₄H₁₉Ru* + H*, by C–H scission, on the face's metal atoms", "r²SCAN+rVV10": {"reaction_energy_eV": -0.71}}]}}, "inhibitor_on_the_clean_surfaces": {"TiN(100)": {"cell": "1.16 nm², 104 atoms before the gas, 3×3 k-points and 510 eV", "whole_molecule": {"shortest_distances_Å": {"its N to the face's Ti": 2.06, "its C to the face's Ti": 2.26}, "its_most_stretched_bond": "C–C, by 6%", "bader_charge_of_the_bound_molecule_e": -1.06, "binding_energy_eV": {"r²SCAN+rVV10": -1.34, "rev-vdW-DF2": -0.94, "optB88-vdW": -1.07, "spread": "0.40 eV (30%)"}, "vibrations": "calculated", "desorption": {"log10_prefactor_per_second_at_250_C": 18.2, "log10_rate_constant_per_second": {"r²SCAN+rVV10": [2.6, 5.6, 7.6], "rev-vdW-DF2": [7.4, 9.5, 10.9], "optB88-vdW": [5.8, 8.2, 9.8], "spread": [4.8, 3.9, 3.3]}}}, "fastest_reaction_by_r²SCAN+rVV10_at_250_C": {"equation": "pyridine → C₅H₄N* + H*, by C–H scission, on the face's metal atoms", "doubts": ["Some of these results are doubtful; see the notes after them."], "sort": "scission of one of its C–H bonds on the face's metal atoms", "lengths_at_its_top_Å": {"C–H, parting": 1.75}, "bader_charge_of_the_gas's_atoms_at_its_end_e": -1.12, "reaction_energy_eV": {"r²SCAN+rVV10": -0.69, "rev-vdW-DF2": -0.35, "optB88-vdW": -0.56, "spread": "0.34 eV (49%)"}, "vibrations": "calculated", "log10_prefactor_per_second_at_250_C": 14.2, "notes_on_the_results": {"doubts": ["By r²SCAN+rVV10 at 250 °C its H could return within a second, so its rate holds only if that H is carried off."]}}, "other_reactions": [{"equation": "pyridine → C₅H₄N* + H*, by C–H scission, with the H going to the face's N", "r²SCAN+rVV10": {"reaction_energy_eV": -0.17}, "notes_on_the_results": {"doubts": ["At 250 °C its product mostly falls back."]}}]}, "SiO₂": {"whole_molecule": {"shortest_distances_Å": {"its N to the face's H": 1.55}, "bader_charge_of_the_bound_molecule_e": 0.1, "binding_energy_eV": {"r²SCAN+rVV10": -1.17, "rev-vdW-DF2": -1.15, "optB88-vdW": -1.32, "HSE06-D3(BJ)": -1.28, "ωB97M-V": -1.12, "spread": "0.20 eV (17%)"}, "vibrations": "calculated", "desorption": {"log10_prefactor_per_second_at_250_C": 16.7, "log10_rate_constant_per_second": {"r²SCAN+rVV10": [3.8, 6.3, 7.9], "rev-vdW-DF2": [4.1, 6.5, 8.1], "optB88-vdW": [2.1, 4.9, 6.8], "HSE06-D3(BJ)": [2.5, 5.3, 7.1], "ωB97M-V": [4.4, 6.7, 8.3], "spread": [2.3, 1.8, 1.5]}}}, "reactions": "None was found, of the sorts that are searched."}}, "inhibitor_layers": {"TiN(100)": {"form": "a layer of C₅H₄N from pyridine, held by C–Ti and N–Ti bonds (pyridine → C₅H₄N* + ½ H₂)", "doubts": ["Some of these results are doubtful; see the notes after them."], "molecules_in_the_cell": 8, "molecules_per_nm2": 4.5, "height_Å": 5.4, "bonds_to_the_face": {"C–Ti": {"for_each_molecule": 1.0, "mean_Å": 2.22}, "N–Ti": {"for_each_molecule": 1.0, "mean_Å": 2.19}}, "share_of_the_face_hidden_from_above": 0.89, "widest_opening_from_above_Å": 1.6, "widest_opening_with_one_missing_Å": 2.1, "energy_of_adding_the_first_eV": {"r²SCAN+rVV10": -0.8, "rev-vdW-DF2": -0.61, "optB88-vdW": -0.74, "spread": "0.19 eV (24%)"}, "loss_by_H₂": {"equation": "C₅H₄N* + H₂ → pyridine + H*", "reaction_energy_with_the_by_product_in_the_gas_eV": {"r²SCAN+rVV10": 0.79, "rev-vdW-DF2": 0.69, "optB88-vdW": 0.88, "spread": "0.19 eV (24%)"}, "vibrations": "calculated", "log10_rate_per_molecule_per_second": {"r²SCAN+rVV10": [-2.2, -1.1, -0.3], "rev-vdW-DF2": [-2.5, -1.3, -0.6], "optB88-vdW": [-3.0, -1.7, -0.9], "spread": [0.8, 0.6, 0.6]}}, "notes_on_the_results": {"doubts": ["The program warned of the cell with 1 molecule (density in vacuum).", "The program warned of the cell with 2 molecules (density in vacuum).", "The program warned of the cell with 3 molecules (density in vacuum).", "The program warned of the cell with 4 molecules (density in vacuum).", "The program warned of the cell with 5 molecules (density in vacuum).", "The program warned of the cell with 6 molecules (density in vacuum).", "The program warned of the cell with 7 molecules (density in vacuum).", "The program warned of the cell with 8 molecules (density in vacuum).", "The program warned of the cell with 9 molecules (density in vacuum).", "The program warned of the layer with a hole (density in vacuum)."]}}, "SiO₂": {"form": "a layer of whole pyridine molecules (pyridine → pyridine*)", "doubts": ["Some of these results are doubtful; see the notes after them."], "molecules_in_the_cell": 3, "molecules_per_nm2": 2.1, "height_Å": 2.8, "hydrogen_bonds": {"the face's O–H to its N": {"for_each_molecule": 1.0, "mean_Å": 1.63}}, "share_of_the_face_hidden_from_above": 0.55, "widest_opening_from_above_Å": 5.6, "widest_opening_with_one_missing_Å": 5.7, "face's_protons_left_in_the_cell": {"O–H": 6}, "energy_of_adding_the_first_eV": {"r²SCAN+rVV10": -1.17, "rev-vdW-DF2": -1.15, "optB88-vdW": -1.32, "HSE06-D3(BJ)": -1.28, "ωB97M-V": -1.12, "spread": "0.20 eV (17%)"}, "notes_on_the_results": {"doubts": ["By r²SCAN+rVV10 this form wouldn't be taken up in 100 s at 100 Pa and then stay for a second, between 100 and 300 °C, so the layer may not form.", "The layer that we call full hides 55% of the face, not counting the face's own groups, and has an opening 5.6 Å wide. One more molecule can be added, and only our criterion on its energy stops the layer there."]}}}, "precursor_on_a_full_layer": {"TiN(100)": {"cell": "1.78 nm², with 240 atoms in the slab and its layer, 2×2 k-points and a cutoff of 510 eV", "not_searched": ["The clean face's reaction Ru(EtCp)(dmpd) → C₁₄H₁₉Ru* + H*, by C–H scission, on the face's metal atoms wasn't searched here.", "The clean face's reaction Ru(EtCp)(dmpd) → C₁₄H₁₉Ru* + H*, by C–H scission, with the H going to the face's N wasn't searched here."], "whole_molecule": {"shortest_distances_Å": {"its Ru to an inhibitor's H": 2.92}, "height_of_its_Ru_above_the_undisturbed_layer's_highest_heavy_atom_Å": 3.1, "bader_charge_of_the_bound_molecule_e": 0.01, "binding_energy_eV": {"r²SCAN+rVV10": -0.64, "rev-vdW-DF2": -0.55, "optB88-vdW": -0.8, "spread": "0.25 eV (39%)"}, "vibrations": "estimated", "desorption": {"log10_rate_constant_per_second": {"r²SCAN+rVV10": [12.6, "at once", "at once"], "rev-vdW-DF2": ["at once", "at once", "at once"], "optB88-vdW": [10.7, 12.3, "at once"]}}}}, "SiO₂": "It wasn't calculated, since this layer isn't shown to stay at any of these temperatures, by any of the methods."}, "precursor_on_a_layer_with_one_molecule_missing": {"TiN(100)": {"cell": "1.78 nm², with 230 atoms in the slab and its layer, 2×2 k-points and a cutoff of 510 eV", "not_searched": ["The clean face's reaction Ru(EtCp)(dmpd) → C₁₄H₁₉Ru* + H*, by C–H scission, on the face's metal atoms wasn't searched here.", "The clean face's reaction Ru(EtCp)(dmpd) → C₁₄H₁₉Ru* + H*, by C–H scission, with the H going to the face's N wasn't searched here."], "whole_molecule": {"shortest_distances_Å": {"its Ru to an inhibitor's H": 3.0}, "height_of_its_Ru_above_the_undisturbed_layer's_highest_heavy_atom_Å": 3.2, "bader_charge_of_the_bound_molecule_e": 0.01, "binding_energy_eV": {"r²SCAN+rVV10": -0.68, "rev-vdW-DF2": -0.6, "optB88-vdW": -0.87, "spread": "0.27 eV (40%)"}, "vibrations": "estimated", "desorption": {"log10_rate_constant_per_second": {"r²SCAN+rVV10": [12.1, "at once", "at once"], "rev-vdW-DF2": ["at once", "at once", "at once"], "optB88-vdW": [9.8, 11.6, 12.8]}}}}, "SiO₂": "It wasn't calculated, since this layer isn't shown to stay at any of these temperatures, by any of the methods."}, "comparison": {"about": "These are calculated steps on ideal slabs, and no forecast of whether or where a film grows, even where the methods agree. A rule that we built on such steps called 22 of 50 published cases of selective deposition rightly (44%), where always saying “no selectivity” gets 25. What follows comes from the same states as the rates above. The precursor's uptake is how often an empty site gains it for at least a second. Where the bound molecule stays that long, every collision is assumed to count, less any that a calculated saddle before that state turns back. Otherwise it's the collisions times the chance of its likeliest reaction that leaves its central atom there. It has a range where a product can fall back or carry that atom off, or where the whole molecule, if it ignored its neighbours, would fill most sites but leaves within a second, as the further step that uses that state up takes a second or no time. Where r²SCAN+rVV10 has a by-product leave within that second, its calculated exit is the further step, and gives no range. By our own criterion the inhibitor stays where a lone molecule takes the layer's form within 100 s at 100 Pa, and then can't return to the gas within a second. A form that loses an H to a metal, or an acidic one to a bare metallic nitride's N or a metal's adsorbed O (whose hop to the metal is assumed), stays instead unless it's over 0.2 eV uphill in free energy, with that H adsorbed or gone as H₂ at 0.1 Pa, and always where we lack the H's energy. The layer is then taken to be complete, unless heat removes one of its molecules, or takes one over the top of a scission on a metal (other than a β hydrogen's), within a second, which may only thin it, and the precursor then has no rate. Nor has it where a form that wouldn't last crosses such a top, or loses one of two fragments other than H, sooner than it returns to the gas. Otherwise, where no form stays the surface is taken to be clean, though a few molecules may still break there, and where only another form does, whose layer wasn't calculated, the precursor has no rate. A layer is full by our own cut-off on what a further molecule gains, and a missing molecule's site is as it was before the inhibitor came. Further bonds, cross-links and reactions of a molecule's leftover ligands are left out, and only a few sorts of loss were searched. A form that has given off a by-product is assumed not to return, though on a hydroxylated oxide it might, by taking a neighbouring OH's proton.", "the_inhibitor's_fate": {"TiN(100)": {"note": "These leave out its decomposition, which has no calculated rate.", "r²SCAN+rVV10": ["stays unless it decomposes", "stays unless it decomposes", "stays unless it decomposes"], "rev-vdW-DF2": ["stays unless it decomposes", "stays unless it decomposes", "stays but may not fill its layer"], "optB88-vdW": ["stays unless it decomposes", "stays unless it decomposes", "stays unless it decomposes"]}, "SiO₂": {"r²SCAN+rVV10": ["doesn't stay", "doesn't stay", "doesn't stay"], "rev-vdW-DF2": ["doesn't stay", "doesn't stay", "doesn't stay"], "optB88-vdW": ["doesn't stay", "doesn't stay", "doesn't stay"], "HSE06-D3(BJ)": ["doesn't stay", "doesn't stay", "doesn't stay"], "ωB97M-V": ["doesn't stay", "doesn't stay", "doesn't stay"]}}, "log10_of_the_precursor's_uptake_on_TiN(100)_over_that_on_SiO₂": {"without the inhibitor": {"r²SCAN+rVV10": ["-6.9 to 3.4", "0.4 to 2.6", "-0.7 to 1.1"], "rev-vdW-DF2": ["-10.3 to 2.4", "-1.4 to 1.2", "-2.4 to 0.0"], "optB88-vdW": ["-5.8 to -1.6", -1.4, -2.4], "spread": [5.0, 4.0, 3.5]}}, "at_250_C": {"the inhibitor": "By r²SCAN+rVV10, on TiN(100) the inhibitor stays unless it decomposes, and on SiO₂ it doesn't stay. On TiN(100) the layer's form lasts only if the H that it loses is carried off. On TiN(100) H₂ removes a better-held molecule of the layer in about 10^1 s (C₅H₄N* + H₂ → pyridine + H*, +0.8 eV). What that leaves can differ from the calculated gap. On TiN(100) no rate is given for the layer's loss by heat.", "without the inhibitor": "By r²SCAN+rVV10, on TiN(100) the precursor is taken up by reacting (Ru(EtCp)(dmpd) → Ru(EtCp)* + dmpd*), at about 10^-3 s⁻¹, or at about 10^0 s⁻¹ if the product of another path (Ru(EtCp)(dmpd) → C₁₄H₁₉Ru* + H*, by C–H scission, with the H going to the face's N), which can fall back, is used up at once. On TiN(100) part of that reaction's way has no calculated top, so the rate may be too high. On SiO₂ the precursor is taken up by reacting (O–H* + Ru(EtCp)(dmpd) → O–Ru(EtCp)* + Hdmpd), at very roughly 10^-3 s⁻¹. On SiO₂ the top is approximate, so the rate is rough. Its calculated uptake is left undecided between the two by r²SCAN+rVV10 and rev-vdW-DF2, but at least tenfold faster on SiO₂ by optB88-vdW."}}, "run_times": {"about": "Measured hours of all the calculations that this pair draws on, most of which other records share. A card is a GPU.", "programs": ["dft", "dft", "PET-MAD-S 1.6.0", "dft-python", "simple-dftd3 1.7"], "r²SCAN+rVV10": {"core_hours": 1645.52, "card_hours": 1.24}, "rev-vdW-DF2": {"core_hours": 149.4}, "optB88-vdW": {"core_hours": 177.14}, "HSE06-D3(BJ)": {"core_hours": 8.48, "card_hours": 0.14}, "ωB97M-V": {"core_hours": 1.06, "card_hours": 0.39}, "searches, and other runs": {"core_hours": 723.04, "card_hours": 0.23}}}